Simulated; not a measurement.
{"formula": "K3GaTe3", "space_group": "P2_1/c", "property": "surface energy and band edges", "of": {"face": "(0 1 1)", "termination": "KTe, with K at 0.78 Å beneath it as cut"}, "method": {"name": "r²SCAN+rVV10 on a slab", "program": "dft"}, "notes": ["The cut isn't flat, but goes round some atoms.", "The cut breaks 13.0 K–Te (3.43 to 3.92 Å) bonds per nm², for the two new faces together.", "The slab is bare and stoichiometric. A learned potential (PET-OMat) chose its cut and starting positions, from which r²SCAN+rVV10 relaxed it.", "The values leave out spin–orbit coupling.", "The remaining notes are on the crystal's structure and ground state.", "The gap in r²SCAN+rVV10 is typically 20 to 30% too narrow, by our tests.", "With spin–orbit coupling a gap in r²SCAN+rVV10 is usually too narrow, so it needn't be nearer the real one than the gap without."], "caution": "Some of these results are doubtful; see the notes after them.", "structure": {"cell": {"a": 8.566, "b": 13.507, "c": 11.19, "beta": 127.26}, "sites": [["K", "4e", 0.1214, 0.1876, 0.4106], ["K", "4e", 0.3357, 0.5948, 0.1012], ["K", "4e", 0.3585, 0.6117, 0.5241], ["Ga", "4e", 0.066, 0.5659, 0.6664], ["Te", "4e", 0.1354, 0.0596, 0.7309], ["Te", "4e", 0.1656, 0.1116, 0.13], ["Te", "4e", 0.3604, 0.6888, 0.8177]], "relaxed_in": "r²SCAN+rVV10", "starting_structure": "a calculated one from the Materials Project", "slab": {"atoms": 56, "thickness_A": 14.9, "surface_cell": {"a": 8.57, "b": 16.28, "gamma": 83.7}}}, "values": {"surface_energy_J_per_m2": null, "ionisation_energy_eV": null, "electron_affinity_eV": null}, "ground_state": {"method": "r²SCAN+rVV10", "program": "dft", "energy_above_hull_meV_per_atom": 5, "magnetic_order": "none"}, "notes_on_the_results": {"notes": ["More than 3.5 Å below the face, neighbouring atoms move 0.5 Å against each other as the slab relaxes, so it may no longer be a piece of this crystal. So its figures are unreliable, and none is given as a value.", "The remaining notes are on the crystal's structure and ground state.", "The crystal lies 5 meV per atom above another structure of this formula, one from Alexandria in space group Cmce.", "The ground state's band edges weren't searched for again with spin–orbit coupling, so its gap with that may be too wide."], "on_the_method": {"known_error": "None applies, since it gives no value."}}, "run_times": {"this_property": ["The learned potential PET-OMat, first guess at the structure, which DFT may not use (28 atoms): 13 s on 4 vCPUs (Intel Xeon).", "The learned potential PET-OMat, screening and relaxations of candidate slabs, 4 runs: from 67 s (at most 128 atoms, 1 face) to 16 min (at most 128 atoms, 13 faces) on 16 vCPUs (AMD EPYC), summing to 27 min.", "r²SCAN+rVV10 relaxation in a fixed cell, 8 runs (cell with vacuum): from 27 s (28 atoms, 4 k-points, 6 steps) to 2.1 min (84 atoms, 4 k-points, 5 steps) on 16 vCPUs (Intel Xeon), summing to 8.8 min.", "r²SCAN+rVV10 single point, 13 runs: from 15 s (28 atoms, 24 k-points) to 2.4 min (84 atoms, 6 k-points, cell with vacuum) on 16 vCPUs, summing to 10 min.", "r²SCAN+rVV10 single point (28 atoms, 4 k-points, cell with vacuum): 63 s on 4 vCPUs (Intel Xeon).", "r²SCAN+rVV10 single point with band energies, 4 runs: from 18 s (28 atoms, 12 k-points, bands at 1 k-point) to 4.4 min (84 atoms, 6 k-points, bands at 17 k-points, cell with vacuum) on 16 vCPUs (Intel Xeon), summing to 12 min.", "r²SCAN+rVV10 single point with band energies (28 atoms, 8 k-points, bands at 1 k-point): 52 s on 4 vCPUs (Intel Xeon).", "HSE06 single point with band energies (28 atoms, 6 k-points, bands at 1 k-point): 19 s on 32 vCPUs (Intel Xeon).", "HSE06 single point, 3 runs (cell with vacuum): from 2.0 min (28 atoms, 4 k-points) to 4.2 min (56 atoms, 2 k-points) on 16 vCPUs (Intel Xeon), summing to 8.5 min.", "Together these used 18 vCPU-hours.", "These runs were for 5 cuts of its faces together."]}}